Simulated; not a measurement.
{"formula": "VRhSb", "space_group": "F-43m", "property": "orbital make-up of the electronic states", "method": {"name": "r²SCAN, with Löwdin's projections of the states", "program": "our DFT code", "known_error": "In our tests on 61 crystals, our DFT code and VASP agreed within 0.05 eV on a centre and 1 point on a share nine times in ten, but another choice of orbitals often changes a share by 10 to 60% of itself, and typically moves a centre by 0.1 eV, or by 0.3 for an early metal's d and 0.7 for a metal's p."}, "notes": ["Our DFT code projects the states on free atoms' orbitals, made orthogonal by Löwdin's method, and our own script averages over energy, so counts and shares are approximate.", "A shell's centre is the mean energy of the middle 80% of its filled states, over all its element's atoms, and its marks are the means around their 10% and 90% points. Its count includes its share of the bonds, so a formally empty shell has one too.", "Energies are from the Fermi level, and states are counted down to −12 eV, or −17 for V 3d, Sb 5s and Sb 5p. A shell may have gaps between its marks, so its centre is a mean and needn't be a level. Weight in a distant band can pull a mark far out, and the centre too.", "Densities of states are of both spins, and are converged to about 5%, except beside narrow peaks and in dips. Those at the Fermi level are averaged over about 0.1 eV, so beside a steep edge they take in its tail.", "The rest of the states lies in shells that aren't named, such as most elements' outer s, or in no orbital, as between the atoms. Most metals' empty p shells aren't projected on, so their neighbours' counts and shares take in part of that weight.", "These states are calculated without spin–orbit coupling, which would split Sb 5p.", "The remaining notes are on the crystal's structure and ground state.", "r²SCAN can give a metal moments that are too large, or that the real one lacks, and can choose the wrong order.", "r²SCAN's large moments on V made several metals' volumes over 5% too large in our tests."], "caution": "The crystal's structure or ground state is in some doubt; see the notes after the results.", "values": {"filled_shells": {"V 3d": {"electrons_per_atom": 3.8, "centre_eV": -1.71, "lower_mark_eV": -4.4, "upper_mark_eV": -0.2}, "Rh 4d": {"electrons_per_atom": 8.4, "centre_eV": -3.4, "lower_mark_eV": -5.1, "upper_mark_eV": -1.7}, "Sb 5s": {"electrons_per_atom": 1.6, "centre_eV": -10.4, "lower_mark_eV": -11.2, "upper_mark_eV": -6.0}, "Sb 5p": {"electrons_per_atom": 3.6, "centre_eV": -3.99, "lower_mark_eV": -5.8, "upper_mark_eV": -1.3}}, "states_at_the_fermi_level_per_eV_per_atom": 0.59, "mean_states_per_eV_per_atom_in_ranges_from_the_fermi_level": {"−1.5 to 0 eV": 0.78, "−0.3 to 0 eV": 0.71, "0 to 0.3 eV": 0.5, "0 to 1.5 eV": 0.83}, "shares_at_the_fermi_level_percent": {"V 3d": 77, "Rh 4d": 11, "Sb 5p": 7, "Sb 5s": 2, "the rest": 4}, "states_at_the_fermi_level_per_eV_per_atom_of_its_element": {"V 3d": 1.35, "Rh 4d": 0.19, "Sb 5s": 0.036, "Sb 5p": 0.13}}, "structure": {"cell": {"a": 6.067}, "sites": [["V", "4a", 0, 0, 0], ["Rh", "4c", 0.25, 0.25, 0.25], ["Sb", "4b", 0.5, 0.5, 0.5]], "relaxed_in": "r²SCAN", "starting_structure": "a calculated one from the Open Quantum Materials Database"}, "ground_state": {"method": "r²SCAN", "program": "our DFT code", "energy_above_hull_meV_per_atom": 3, "magnetic_order": "antiferromagnetic"}, "notes_on_the_results": {"notes": ["Within 1.5 eV of the Fermi level the density of states, per eV and atom and averaged over about 0.1 eV, is highest (1.45) at −1.35 eV. It stays above half of that from −1.83 to −0.83 eV, which reaches beyond those 1.5 eV. Within 1.5 eV of the Fermi level it is lowest (0.16) at −0.60 eV.", "The remaining notes are on the crystal's structure and ground state.", "In its magnetic order, a distortion strains the crystal by up to 0.9%, which is averaged out in the structure that is given."]}, "run_times": {"this_property": ["Our DFT code, r²SCAN single point with density of states (6 atoms, 384 k-points, 2,475-point k-mesh for the density of states, spin-polarised): 37 s on 16 vCPUs (AMD EPYC)."]}}